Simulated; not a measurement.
{"formula": "Zn2SiO4", "space_group": "I-42m", "property": "piezoelectric response", "method": {"name": "r²SCAN, from the Berry phases and stresses of strained cells, the Born charges and the vibrations at Γ, at 0 K", "program": "dft", "known_error": "In our tests of r²SCAN on three crystals like wurtzite, d₃₃ was 2 to 20% from the measured one, and a soft crystal's coefficients, or those whose electrons' and atoms' parts largely cancel, can be much further off."}, "notes": ["The coefficients are the independent ones of one domain, in Voigt's notation, with x along a and y in the plane of a and b. e is for a held strain, and d for a free crystal. Both change sign in the inverted crystal.", "The remaining notes are on the crystal's structure and ground state.", "The gap in r²SCAN is typically 20 to 30% too narrow, by our tests."], "caution": "The crystal's structure or ground state is in some doubt; see the notes after the results.", "structure": {"cell": {"a": 4.727, "c": 7.692}, "sites": [["Zn", "4d", 0, 0.5, 0.25], ["Si", "2a", 0, 0, 0], ["O", "8i", 0.2, 0.2, 0.1215]], "relaxed_in": "r²SCAN", "starting_structure": "a calculated one from the Alexandria database"}, "values": {"largest_longitudinal_e_C_per_m2": 0.54, "largest_longitudinal_d_pC_per_N": 5.2, "largest_shear_d_pC_per_N": 11.9, "size_of_hydrostatic_d_pC_per_N": 0.0, "largest_longitudinal_g_mV_m_per_N": 84.0, "largest_thickness_coupling_k2_percent": 2.7, "largest_shear_thickness_coupling_k2_percent": 7.4, "largest_clamped_film_e31f_C_per_m2": 0.56, "largest_harvesting_figure_GPa": 5.2, "e_C_per_m2": {"e14": 0.42, "e36": 0.56}, "d_pC_per_N": {"d14": 7.5, "d36": 11.9}, "elastic_constants_GPa": {"C11": 146, "C12": 92.9, "C13": 102, "C33": 135, "C44": 56.0, "C66": 47.4}}, "ground_state": {"method": "r²SCAN", "program": "dft", "energy_above_hull_meV_per_atom": 30, "magnetic_order": "none"}, "notes_on_the_results": {"notes": ["The longitudinal e is largest in size along (x, y, z) = (0.58, 0.58, 0.58), at +0.54 C/m². Of that, −0.52 comes from the electrons with the atoms held, and +1.06 from the atoms' shifts.", "A plate's most nearly longitudinal thickness vibration has a coupling k² of up to 2.7%, with the plate's normal along (x, y, z) = (0.58, 0.58, 0.57). Along it, the static permittivity with the cell held is 6.5, and the stiffness against stretching is 184 GPa. A shear thickness vibration's k² is up to 7.4%, with the normal along (x, y, z) = (0.73, 0.00, 0.68). Its motion is along (x, y, z) = (0.00, 1.00, 0.00), with an e of 0.49 C/m² in size and a stiffness at zero field of 51.4 GPa. The static permittivity along that normal is 6.6.", "In a film that its substrate holds in the plane, the transverse coefficient e₃₁,f, which is the charge on its faces for a stretch in the plane, is up to 0.56 C/m² in size, with the film's normal along c. With that normal, e₃₁,f is −0.56 C/m² for a stretch along (x, y, z) = (0.71, −0.71, 0.00), against +0.56 for one across that. Of the −0.56, +0.49 comes from the electrons with the atoms held, and −1.05 from the atoms' shifts, to which the vibration at 274 cm⁻¹ (53% O and 39% Zn, by kinetic energy) gives −0.63. The harvesting figure e₃₁,f²/ε is up to 5.2 GPa, with the normal along c, where the film's relative permittivity is 6.9.", "In size, the largest longitudinal d is 5.2 pC/N, along (x, y, z) = (0.58, 0.58, 0.58). The largest voltage coefficient g of a plate with electrodes on its faces, which is d over the free crystal's permittivity, both along its normal, is 84.0 mV m/N, along (x, y, z) = (0.59, 0.59, 0.56). The largest shear coefficient of any cut is 11.9 pC/N in size, with the field along c, and the shear in the plane normal to the field. The crystal isn't polar, so an equal pressure on all sides gives no polarisation.", "The remaining notes are on the crystal's structure and ground state.", "The crystal lies 30 meV per atom above another structure of this formula, a measured one (COD 9007627) in space group R-3."]}, "run_times": {"this_property": ["r²SCAN DFPT Γ-point phonons, permittivity and Born charges with their ground state (7 atoms, 5×5×5 k-mesh, further k-points of its own for the field's response): 26 s on 4 vCPUs (Intel Xeon).", "r²SCAN single point with Berry-phase polarisation, 5 runs (7 atoms, 6×6×6 k-mesh): 7 to 9 s each on 4 vCPUs, summing to 40 s.", "Together these used 4.4 vCPU-minutes."]}}